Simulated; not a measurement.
{"formula": "MoBr2Cl", "space_group": "Pmmn", "property": "electric field gradients and quadrupole couplings", "method": {"name": "r²SCAN+U+rVV10 (U = 2.7 eV on Mo)", "program": "dft", "known_error": "In our tests on 74 crystals, none a known magnet or with a U, 83 quadrupole couplings lay typically 10% from the measured ones, but small ones can be far off, and in four salts with nearly degenerate d orbitals Fe's Mössbauer splittings were mostly 1.6 to 3 times too large."}, "notes": ["The gradients are for atoms at rest. Vzz is the tensor's principal value of largest size. A coupling is the size of eQVzz/h, for the isotope's tabulated quadrupole moment Q (Stone, IAEA, INDC(NDS)-0833, 2021). A site's number counts its element's sites in the structure's order.", "The gradients are those of the magnetic state, whose order, uneven filling of the orbitals or slight distortion can give a site a gradient or an asymmetry that the structure's symmetry forbids. Where it makes a site's atoms differ, the largest is given. An NQR line leaves out the hyperfine field of that order, which would split it.", "The remaining notes are on the crystal's structure and ground state.", "r²SCAN+U+rVV10 can choose the wrong magnetic order, or give one to a crystal that really has none."], "caution": "The crystal's structure or ground state is in some doubt; see the notes after the results.", "structure": {"origin_choice": 2, "cell": {"a": 6.347, "b": 11.121, "c": 6.475}, "sites": [["Mo", "4f", -0.0023, 0.25, 0.2422], ["Br", "2a", 0.25, 0.25, 0.9219], ["Br", "2b", 0.25, 0.75, 0.4345], ["Br", "4e", 0.25, 0.0879, 0.398], ["Cl", "4e", 0.25, 0.6, 0.9039]], "relaxed_in": "r²SCAN+U+rVV10 (U = 2.7 eV on Mo)", "starting_structure": "a calculated one, made by putting other elements into a structure from the Materials Project or the Crystallography Open Database and relaxing it with the learned potential PET-OMat"}, "values": {"sites": {"Mo": {"Vzz_1e21_V_per_m2": -1.03, "asymmetry": 0.63, "isotope": "95Mo", "quadrupole_coupling_size_MHz": 0.546, "highest_NQR_line_MHz": 0.153}, "Br1": {"Vzz_1e21_V_per_m2": -28.9, "asymmetry": 0.22, "isotope": "79Br", "quadrupole_coupling_size_MHz": 216, "highest_NQR_line_MHz": 109}, "Br2": {"Vzz_1e21_V_per_m2": -28.8, "asymmetry": 0.3, "isotope": "79Br", "quadrupole_coupling_size_MHz": 215, "highest_NQR_line_MHz": 109}, "Br3": {"Vzz_1e21_V_per_m2": -28.6, "asymmetry": 0.26, "isotope": "79Br", "quadrupole_coupling_size_MHz": 214, "highest_NQR_line_MHz": 108}, "Cl": {"Vzz_1e21_V_per_m2": -12.9, "asymmetry": 0.08, "Vzz_axis": "at 90° to its shortest bond (to Mo)", "isotope": "35Cl", "quadrupole_coupling_size_MHz": 25.5, "highest_NQR_line_MHz": 12.7}}}, "ground_state": {"method": "r²SCAN+U+rVV10", "program": "dft", "energy_above_hull_meV_per_atom": 38, "magnetic_order": "antiferromagnetic"}, "notes_on_the_results": {"notes": ["Among the atoms of Cl, Vzz lies along 2 different directions.", "By Löwdin's projections, Cl's p orbital along the axis of Vzz holds 1.93 electrons, and the two across it 1.73 each on average. These counts move charge from anions to cations, so they compare only between sites with like neighbours, and to about 0.03 electron. In our tests such counts followed large changes of a gradient, but not always those of about 10%.", "The remaining notes are on the crystal's structure and ground state.", "The crystal's relaxation moved far from the starting structure.", "A U works against bonds between atoms of Mo or W, and favours moments in their place. In this crystal, atoms of Mo or W have moments, and their polyhedra share edges or faces. Not all such neighbours really bond. But if these do, their moments, their couplings and the gap may be false, and a form with shorter bonds may be more stable.", "The gap in r²SCAN+U+rVV10 may be too narrow, but a U on Mo or W can also open a gap in a crystal that is really a metal."]}, "run_times": {"this_property": ["r²SCAN+U+rVV10 single point with electric field gradients (16 atoms, 90 k-points, spin-polarised): 39 s on 16 vCPUs (Intel Xeon).", "r²SCAN+U+rVV10 single point (16 atoms, 90 k-points, spin-polarised): 42 s on 16 vCPUs (AMD EPYC).", "Together these used 22 vCPU-minutes."]}}